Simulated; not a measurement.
{"material": "amorphous GeO₂", "defect": "interstitial H", "method": "These results are calculated by density functional theory, in the hybrid HSE06 unless a key names another functional. The film is modelled by 6 periodic cells, with no surface, which were chosen from 11 for a low energy and a wide gap. First the learned potential PET-MAD-S 1.6 quenched them from the melt at about 60 K/ps, with springs to keep hot anions from pairing. r²SCAN then aged each by keeping whichever of over 100 local disturbances lowered it, and r²SCAN+rVV10 relaxed it to zero stress. Plain r²SCAN then relaxed its atoms once more. Each site is a random hollow of a cell. The film only relaxes about the defect, and isn't melted or annealed with it, so an impurity that was there during growth may be bonded otherwise. The search can move the defect by a bond or more, and to another place at each charge. Our plane-wave PAW DFT code relaxed each charge at fixed volume and spin, first in r²SCAN (500 eV) from distorted starts and from the neighbouring charges' structures, and then in HSE06 (450 eV) from the best of those, at the k-point (¼, ¼, ¼), with Γ too for the band edges. Spin–orbit coupling and zero-point motion are left out. Charged cells have Kumagai and Oba's correction, and vertical levels that of Gake et al., both in our own code, with the film's dielectric constants from perturbation theory in r²SCAN, at Γ in one to three of its cells.", "known_error": "In our tests, mostly on vacancies, H and main-group guests in oxides and nitrides, a site's thermodynamic level in HSE06 moved by 0.05 eV in VASP at the same structures (root mean square), by 0.2 in a cell four times as large, and by 0.2 with 60% more starts, which moved a mean of six sites by 0.1. Most hardly moved, and a few by 1 eV or more. Those starts moved HSE06's vertical levels by 0.4 eV, and formation energies in both HSE06 and r²SCAN by 0.2, apart from two sites in Si₃N₄. Where we compared them, HSE06's gaps of such cells lay from about 1.5 eV under measured ones (SiO₂ and AlN) to about 1 over (Nb₂O₅), so whether a level near an edge is in a real film's gap isn't settled.", "check_against_measurements": "In HSE06, eleven vertical levels in amorphous oxides were 0.9 eV from measured absorption, photoemission and detrapping energies (root mean square), which misses our bar of 0.6, though an absorption also has the attraction that these leave out. The error in a change was 1.2 eV, against 2.1 for predicting none. HSE06's thermodynamic levels in two silicate glasses failed against redox potentials in melts: under 80% of pairs were in order, and changes were worse than predicting none. A melt compensates each charge and these cells don't, and the errors follow the defect's charge, by about 1 eV for each unit.", "definitions": "A level is the Fermi level at which two relaxed charges are equal in energy, whatever barrier lies between them. A vertical level keeps the atoms of its first charge, and has no attraction between electron and hole. Each method's edges are its own highest filled and lowest empty levels of the same cell with nothing added. They can be tail states, and they and the film's own traps can lie on the miscoordinated atoms that a fast quench leaves. U is the level at which a charge gains an electron less that at which it loses one. It is given only at sites where every carrier is on or beside the defect, so its mean needn't be the difference of the mean levels. A carrier counts as spread if under about half of it lies in a sphere of 15 atoms' volume. So small a cell can't hold a shallow, hydrogen-like state. A state with no unpaired electron is spin-restricted. Each method has its own state of each charge, which is the lowest that it found, except that one with a spread carrier has to be 0.7 eV lower to count, and one with a carrier trapped elsewhere 0.5 eV. Charges that weren't tried can be lower, as the film itself can trap further carriers. A bond is any contact within 0.45 Å of the covalent radii's sum that no third atom bridges at over 80°. Formation energies have the Fermi level at the method's own valence edge, and exchange atoms with H₂ molecules. They leave out what the glass itself gained, where undoing the defect shows a gain. An atom's spin or share is that in its Voronoi cell.", "charges_tried": ["+1", "0", "−1"], "site": "3 of 6", "place_angstrom": [6.38, 10.43, 7.38], "the_host_cells_atoms_by_number_of_bonds_in_r2scan": {"Ge": {"4": 36}, "O": {"2": 72}}, "structure_before_relaxing_made_from_the_r2scan_host": {"lattice_angstrom": [[11.871, 0.337, -0.143], [0.337, 11.503, -0.163], [-0.143, -0.163, 11.832]], "positions_angstrom": {"Ge1": [6.49, 5.72, 2.57], "Ge2": [10.63, 5.95, 10.09], "Ge3": [8.64, 4.11, 6.23], "Ge4": [8.66, 0.97, 2.35], "Ge5": [1.53, 6.76, 9.7], "Ge6": [4.38, 7.47, 6.93], "Ge7": [0.75, 2.35, 8.6], "Ge8": [7.07, 1.89, 9.2], "Ge9": [2.0, 2.02, 1.75], "Ge10": [11.28, 3.76, 1.53], "Ge11": [10.43, 9.79, 6.23], "Ge12": [10.94, 9.11, 3.03], "Ge13": [4.74, 0.14, 9.96], "Ge14": [5.95, 2.52, 6.36], "Ge15": [2.96, 2.74, 10.77], "Ge16": [10.2, 1.43, 7.1], "Ge17": [7.87, 9.61, 2.32], "Ge18": [10.35, 2.69, 4.35], "Ge19": [2.46, -0.08, 8.07], "Ge20": [8.98, 5.79, 0.71], "Ge21": [9.36, 3.16, 10.89], "Ge22": [9.09, 7.11, 7.65], "Ge23": [11.99, 11.28, 1.02], "Ge24": [6.32, 7.17, 9.45], "Ge25": [1.17, 9.81, 10.39], "Ge26": [5.7, 9.36, 11.66], "Ge27": [5.48, 4.32, 10.56], "Ge28": [6.53, 2.87, 1.51], "Ge29": [1.08, 4.96, 7.02], "Ge30": [4.41, 2.28, 3.77], "Ge31": [5.75, 7.99, 4.33], "Ge32": [1.73, 9.08, 6.42], "Ge33": [0.99, 6.77, 4.46], "Ge34": [3.48, 6.62, 2.73], "Ge35": [3.84, 4.47, 5.81], "Ge36": [3.2, 8.12, 0.17], "O37": [11.49, 7.48, 3.33], "O38": [11.06, 1.67, 5.58], "O39": [2.1, 1.61, 7.77], "O40": [6.76, 9.13, 3.55], "O41": [5.52, 8.43, 6.01], "O42": [2.46, 7.19, 1.43], "O43": [9.08, 2.77, 7.31], "O44": [4.82, 8.44, 0.72], "O45": [2.28, 10.72, 6.39], "O46": [10.09, 0.27, 1.73], "O47": [4.38, 3.99, 4.21], "O48": [9.88, 4.24, 5.01], "O49": [7.93, 7.46, 8.9], "O50": [0.08, 3.75, 7.76], "O51": [7.67, 6.58, 1.54], "O52": [3.05, 7.05, 10.5], "O53": [8.33, 4.36, -0.11], "O54": [6.54, 6.42, 4.16], "O55": [0.44, 5.8, 10.69], "O56": [4.79, 3.66, 7.03], "O57": [0.74, 8.33, 9.57], "O58": [7.11, 3.57, 5.57], "O59": [8.68, 1.9, 9.9], "O60": [10.59, 2.71, 0.29], "O61": [4.82, 10.84, 11.33], "O62": [4.43, 10.92, 8.32], "O63": [7.86, 1.84, 1.06], "O64": [2.23, 5.81, 3.68], "O65": [4.19, 7.98, 3.56], "O66": [1.06, 0.57, 1.58], "O67": [0.29, 6.03, 5.89], "O68": [5.19, 6.67, 8.23], "O69": [9.32, 8.48, 6.59], "O70": [6.66, 1.46, 7.54], "O71": [6.44, 0.49, 10.02], "O72": [2.78, 1.84, 3.31], "O73": [0.3, 9.51, 2.17], "O74": [10.33, 5.21, 1.71], "O75": [7.35, 9.62, 0.65], "O76": [1.84, 11.0, 9.33], "O77": [2.95, 8.32, 7.47], "O78": [11.46, 2.91, 3.05], "O79": [10.56, 6.72, 8.52], "O80": [6.13, 5.95, 10.69], "O81": [3.72, 4.3, 10.41], "O82": [9.85, 11.31, 6.92], "O83": [3.98, 1.7, 9.82], "O84": [1.92, 5.91, 8.23], "O85": [11.67, 10.81, 11.13], "O86": [1.7, 8.34, 4.85], "O87": [10.59, 10.02, 4.5], "O88": [3.21, 2.17, 0.51], "O89": [3.9, 6.21, 5.83], "O90": [6.46, 3.53, 9.34], "O91": [1.13, 3.53, 1.41], "O92": [9.57, 6.65, 11.31], "O93": [7.99, 11.25, 2.85], "O94": [11.98, 9.39, 6.93], "O95": [5.69, 3.48, 0.15], "O96": [11.3, 1.53, 8.46], "O97": [8.88, 1.99, 3.73], "O98": [5.07, 1.51, 5.2], "O99": [4.82, 5.72, 2.0], "O100": [5.89, 8.75, 10.04], "O101": [9.41, 8.8, 2.23], "O102": [2.19, 4.01, 6.08], "O103": [1.3, 2.78, 10.2], "O104": [5.44, 1.89, 2.43], "O105": [2.25, 9.48, 11.74], "O106": [10.28, 4.25, 9.87], "O107": [7.13, 4.12, 2.59], "O108": [8.41, 5.7, 6.88], "H109": [6.38, 10.43, 7.38]}}, "gap_in_hse06_ev": 5.15, "gap_in_r2scan_ev": 3.84, "levels": [{"charges": "+1/0", "above_valence_edge_in_hse06_ev": 4.28, "below_conduction_edge_in_hse06_ev": 0.87, "above_valence_edge_in_r2scan_ev": 3.29, "notes_on_hse06": ["Here the spin changes on the atoms beside the H, and hardly on the H itself."]}, {"charges": "0/−1", "above_valence_edge_in_hse06_ev": 3.73, "below_conduction_edge_in_hse06_ev": 1.42, "above_valence_edge_in_r2scan_ev": 2.78, "notes_on_hse06": ["Here the spin changes on the atoms beside the H, and hardly on the H itself."]}, {"charges": "+1/−1", "above_valence_edge_in_hse06_ev": 4.0, "below_conduction_edge_in_hse06_ev": 1.15, "above_valence_edge_in_r2scan_ev": 3.03}], "vertical_levels": [{"from_charge": "0", "to_charge": "+1", "above_valence_edge_in_hse06_ev": 1.45, "below_conduction_edge_in_hse06_ev": 3.7}, {"from_charge": "0", "to_charge": "−1", "above_valence_edge_in_hse06_ev": 5.31, "below_conduction_edge_in_hse06_ev": -0.16, "notes_on_hse06": ["Here it lies within the conduction band."]}, {"from_charge": "−1", "to_charge": "0", "above_valence_edge_in_hse06_ev": 2.13, "below_conduction_edge_in_hse06_ev": 3.02}], "u_by_charge_in_hse06_ev": {"0": -0.55}, "states_in_hse06": [{"charge": "+1", "unpaired_electrons": 0, "carriers": "on or beside the defect", "lowest_of_the_charges_tried_at_fermi_levels": "below 4.00 eV", "formation_energy_in_hse06_ev": -3.45, "formation_energy_in_r2scan_ev": -2.54, "correction_included_in_hse06_ev": 0.32, "bonds_of_the_added_H": "O at 0.97 Å", "unpaired_electrons_tried_in_either_method": [0], "starts": {"HSE06": 1, "r²SCAN": 33}, "largest_force_ev_per_angstrom": 0.021, "relaxed_positions_of_atoms_that_moved_over_0.15_angstrom": {"Ge3": [8.49, 4.04, 6.38], "Ge8": [7.36, 2.07, 8.93], "Ge10": [11.28, 3.84, 1.67], "Ge14": [5.82, 2.4, 6.32], "O38": [10.82, 1.6, 5.6], "O43": [8.85, 2.61, 7.52], "O46": [9.93, 0.18, 1.44], "O48": [9.79, 4.16, 5.26], "O58": [7.08, 3.41, 5.62], "O59": [8.7, 1.88, 10.06], "O60": [10.52, 2.74, 0.51], "O61": [5.04, 10.95, 11.32], "O63": [7.71, 1.76, 0.98], "O66": [0.9, 0.65, 1.6], "O70": [6.5, 1.38, 7.56], "O71": [6.57, 0.6, 9.91], "O75": [7.36, 9.76, 0.73], "O78": [11.53, 3.17, 3.27], "O90": [6.6, 3.61, 9.23], "O93": [8.09, 11.32, 2.95], "O97": [8.97, 2.19, 3.45], "O106": [10.35, 4.19, 10.0], "O108": [8.29, 5.6, 7.08], "H109": [7.31, 12.04, 10.63]}}, {"charge": "0", "unpaired_electrons": 1, "carriers": "on or beside the defect", "formation_energy_in_hse06_ev": 0.83, "formation_energy_in_r2scan_ev": 0.75, "bonds_of_the_added_H": "O at 0.97 Å", "atoms_with_most_spin": [{"atom": "Ge22", "spin": 0.54, "from_the_added_atom_angstrom": 2.9, "bonds": "O at 1.75, O at 1.79, O at 1.80 Å"}, {"atom": "O108", "spin": 0.14, "from_the_added_atom_angstrom": 4.3, "bonds": "Ge at 1.72, Ge at 1.80 Å"}], "unpaired_electrons_tried_in_either_method": [1], "starts": {"HSE06": 2, "r²SCAN": 41}, "largest_force_ev_per_angstrom": 0.023, "relaxed_positions_of_atoms_that_moved_over_0.15_angstrom": {"Ge2": [10.33, 5.84, 9.88], "Ge3": [8.34, 3.79, 6.26], "Ge5": [1.23, 6.83, 9.74], "Ge6": [4.42, 7.59, 7.14], "Ge7": [0.87, 2.32, 8.48], "Ge8": [7.12, 1.64, 9.27], "Ge10": [11.27, 3.99, 1.48], "Ge11": [10.55, 9.97, 5.88], "Ge12": [10.98, 9.11, 2.8], "Ge13": [4.78, -0.08, 9.86], "Ge14": [5.81, 2.2, 6.43], "Ge15": [2.98, 2.56, 10.74], "Ge16": [10.32, 1.5, 6.95], "Ge17": [7.9, 9.77, 2.64], "Ge18": [10.4, 3.03, 4.29], "Ge19": [2.56, -0.09, 7.92], "Ge20": [8.8, 5.77, 0.52], "Ge21": [9.3, 3.03, 10.98], "Ge22": [8.73, 6.66, 7.3], "Ge23": [11.89, 11.37, 0.86], "Ge24": [6.44, 7.16, 9.58], "Ge26": [5.77, 9.21, 11.82], "Ge27": [5.49, 4.14, 10.6], "Ge28": [6.42, 2.83, 1.65], "Ge30": [4.25, 2.28, 3.89], "Ge31": [5.9, 8.01, 4.53], "Ge32": [1.73, 9.11, 6.27], "Ge34": [3.56, 6.78, 2.84], "Ge35": [3.97, 4.47, 6.02], "O38": [11.12, 1.94, 5.45], "O39": [2.26, 1.62, 7.68], "O40": [7.13, 9.16, 4.08], "O41": [5.63, 8.43, 6.19], "O42": [2.46, 7.42, 1.66], "O43": [9.05, 2.61, 7.35], "O44": [4.76, 8.22, 0.58], "O46": [9.87, 0.12, 1.35], "O47": [4.4, 3.95, 4.4], "O48": [9.56, 4.31, 5.13], "O49": [7.68, 7.47, 8.44], "O52": [2.67, 6.88, 10.7], "O53": [8.23, 4.21, -0.06], "O55": [0.04, 5.92, 10.61], "O56": [4.9, 3.52, 7.15], "O57": [0.63, 8.46, 9.53], "O58": [7.05, 2.95, 5.46], "O59": [8.71, 1.71, 10.02], "O60": [10.49, 2.74, 0.49], "O61": [4.75, 10.4, 11.04], "O62": [4.53, 10.87, 8.13], "O63": [7.63, 1.72, 1.11], "O64": [2.38, 5.9, 3.8], "O65": [4.4, 8.1, 3.65], "O66": [0.74, 0.72, 1.86], "O68": [4.9, 7.35, 8.78], "O69": [9.27, 8.78, 6.07], "O70": [6.6, 1.23, 7.63], "O71": [6.48, 0.23, 10.06], "O72": [2.63, 1.98, 3.31], "O73": [0.21, 9.47, 1.78], "O74": [10.35, 5.46, 1.32], "O75": [6.81, 10.0, 1.31], "O76": [2.02, 10.96, 9.2], "O78": [11.54, 3.71, 3.19], "O79": [10.23, 6.4, 8.24], "O80": [6.19, 5.74, 10.57], "O81": [3.75, 4.09, 10.35], "O82": [9.96, 11.42, 6.61], "O83": [4.02, 1.47, 9.87], "O84": [1.68, 6.06, 8.25], "O85": [11.83, 11.15, 10.96], "O87": [10.92, 10.19, 4.19], "O88": [3.07, 1.94, 0.47], "O89": [4.28, 6.17, 6.14], "O90": [6.48, 3.24, 9.5], "O91": [1.1, 3.55, 1.23], "O92": [9.1, 6.54, 10.94], "O93": [8.28, 11.38, 3.17], "O94": [11.96, 9.39, 6.72], "O95": [5.55, 3.52, 0.33], "O96": [11.46, 1.47, 8.26], "O97": [9.21, 2.27, 3.31], "O98": [4.73, 1.35, 5.32], "O99": [4.8, 5.76, 2.15], "O100": [6.8, 8.47, 10.67], "O102": [2.31, 4.14, 6.26], "O104": [5.32, 1.88, 2.6], "O106": [10.22, 4.1, 9.95], "O108": [7.81, 5.12, 7.21], "H109": [8.47, 9.04, 5.59]}}, {"charge": "−1", "unpaired_electrons": 0, "lowest_of_the_charges_tried_at_fermi_levels": "above 4.00 eV", "formation_energy_in_hse06_ev": 4.55, "formation_energy_in_r2scan_ev": 3.53, "correction_included_in_hse06_ev": 0.28, "bonds_of_the_added_H": "O at 0.98 Å", "other_minima": [{"uncorrected_energy_over_this_in_hse06_ev": 0.53, "unpaired_electrons": 0}], "unpaired_electrons_tried_in_either_method": [0], "starts": {"HSE06": 2, "r²SCAN": 26}, "largest_force_ev_per_angstrom": 0.038, "relaxed_positions_of_atoms_that_moved_over_0.15_angstrom": {"Ge2": [10.45, 5.94, 9.99], "Ge3": [8.51, 4.0, 6.08], "Ge4": [8.79, 0.94, 2.18], "Ge5": [1.38, 6.81, 9.69], "Ge7": [0.8, 2.24, 8.5], "Ge9": [1.87, 1.85, 1.8], "Ge11": [10.59, 10.1, 5.69], "Ge12": [11.0, 9.1, 2.78], "Ge13": [4.8, -0.03, 9.82], "Ge15": [2.81, 2.36, 10.85], "Ge16": [10.27, 1.54, 6.92], "Ge17": [7.9, 9.74, 2.51], "Ge18": [10.55, 2.88, 4.22], "Ge19": [2.63, -0.07, 7.85], "Ge22": [8.58, 6.92, 7.69], "Ge23": [11.89, 11.26, 0.77], "Ge24": [6.28, 6.78, 9.71], "Ge25": [1.28, 9.87, 10.23], "Ge26": [5.86, 9.19, 11.67], "Ge27": [5.2, 4.09, 10.83], "Ge28": [6.44, 2.78, 1.73], "Ge30": [4.28, 2.2, 3.92], "Ge32": [1.77, 9.14, 6.28], "O38": [11.22, 1.87, 5.47], "O39": [2.21, 1.61, 7.66], "O40": [6.75, 9.29, 3.71], "O42": [2.49, 7.33, 1.51], "O45": [2.44, 10.74, 6.17], "O46": [9.85, 0.04, 1.18], "O48": [9.76, 4.27, 4.9], "O49": [7.75, 6.13, 9.14], "O52": [2.88, 7.01, 10.55], "O55": [0.25, 5.9, 10.62], "O56": [4.99, 3.72, 7.05], "O57": [0.71, 8.42, 9.45], "O58": [7.17, 3.07, 5.38], "O60": [10.47, 2.71, 0.49], "O61": [4.81, 10.38, 10.94], "O62": [4.62, 10.96, 8.05], "O63": [7.69, 1.76, 1.09], "O66": [0.69, 0.57, 1.91], "O68": [5.01, 6.96, 8.53], "O69": [9.37, 8.91, 5.47], "O73": [0.17, 9.33, 1.64], "O74": [10.42, 5.32, 1.56], "O75": [7.17, 9.97, 0.94], "O76": [2.08, 10.91, 9.11], "O78": [11.76, 3.41, 3.12], "O79": [10.27, 6.48, 8.37], "O80": [5.61, 5.76, 10.96], "O81": [3.46, 3.97, 10.62], "O82": [9.88, 11.49, 6.47], "O83": [3.93, 1.46, 9.88], "O85": [11.89, 11.11, 10.87], "O87": [11.14, 10.33, 4.04], "O88": [3.01, 1.61, 0.5], "O89": [4.06, 6.22, 5.93], "O90": [6.23, 3.37, 9.63], "O91": [1.19, 3.37, 1.17], "O93": [8.31, 11.33, 3.06], "O94": [11.98, 9.61, 6.67], "O95": [5.44, 3.33, 0.45], "O96": [11.37, 1.42, 8.25], "O97": [9.33, 2.13, 3.27], "O98": [4.81, 1.43, 5.42], "O100": [6.65, 8.35, 10.38], "O102": [2.31, 4.05, 6.22], "O103": [1.2, 2.42, 10.18], "O104": [5.43, 1.77, 2.71], "O106": [10.36, 4.19, 10.11], "O108": [8.03, 5.5, 6.66], "H109": [8.97, 8.55, 6.29]}}]}